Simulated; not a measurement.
{"series": "Guests put into the same voids of amorphous Ru₈₀P₂₀, in which only the guest changes", "guest": "Ti", "host": "amorphous Ru₈₀P₂₀", "what": "One extra Ti atom, put in turn into each cell's roomiest void and the roomiest that lies 4.5 Å or more from that, and the lowest way that was found out of the place in which it comes to rest. That can be the site of a host atom, which it has pushed away. These are single hops, often uphill or with neighbours moving too, and not a path across the film.", "method": "Plane-wave PAW DFT in our DFT code, in neutral cells at the host's own lattice, with a Gaussian smearing of 0.1 eV and no vibrational terms. r²SCAN relaxed the atoms to about 0.025 eV/Å, and ran climbing-image elastic bands to 0.06, at the one k-point (¼, ¼, ¼) and without the program's default test that a top has only one unstable direction. Its energies are single points with a search for lower electronic states, on a shifted 2×2×2 mesh, with a smooth cutoff centred on 510 eV, and are extrapolated to no smearing. PBEsol and RPBE have the same structures, scaled to the host's volume in that functional, with no relaxation or search of their own, so a very low barrier can come out negative. They start from r²SCAN's state, or for a foreign guest from V to Ni afresh, with a moment on it.", "search": "The learned potential PET-MAD-S 1.6 let the guest fall, up to six times, to any lower state that it found within 2 Å or behind a barrier under 0.3 eV. It then pulled it in up to 16 directions until it rested in a well 2 Å or more away, and relaxed up to six of those paths. r²SCAN ran up to four of the lowest. From r²SCAN's start, another learned potential then made bands to up to 32 points around the guest, and r²SCAN ran up to three of the lowest. Where r²SCAN met a lower start, both searches proposed again from there, for up to six rounds in all. r²SCAN's lowest band from the last start that moves the guest 1.8 Å or more is given, with any that ends in a well preferred. In 2 of the voids a like guest's result pointed to a much lower path or site, so its path, or its whole structure with this guest in its place, was tried too, with more rounds from any lower start. ", "definitions": "The solution energy is the cell's with the guest, less the host's and that of an atom of the guest's element. Where the host relaxed to a lower state once the guest was taken out, that state is the reference (host_settled_by_eV). The barrier is the path's top over its start, and the top over the element is the sum of those two. Any settling of the glass along the path counts in its top and end. An element's reference is its crystal, relaxed in each functional: hexagonal close-packed Ti. A rate is (kT/h) exp(−barrier/kT), with that prefactor assumed, for a guest that is already at the start. It ignores the hop back, and so is no rate of diffusion. Neighbours lie within 0.45 Å of the sum of the two covalent radii. Charges and volumes are Bader's, and are null where the program warned of unstable basins at or beside the guest, and for Be, whose charges proved erratic. Moments are Hirshfeld's, and in a host that is otherwise no magnet a small one on the cell alone may be an artefact. atoms_near lists those within 3.6 Å of the guest, by their x, y and z from it in Å. band is at the one k-point, and gives each image's distance of the guest from its start in Å, and its energy in eV. Of the other bands, an unfinished one was usually stopped as too high, so its top is no saddle, and one to no well ends under 0.05 eV below its top. band's_warnings are the program's own codes. estimated_change_at_a_relaxed_volume_eV comes from the pressures and the bulk modulus, and isn't included in any value.", "lab_check": "This missed its check. In 16 scored cases in Pd–Cu–Si and Fe–Ni–B glasses, the main method's mean barrier was on average 58% from the measured activation energy of diffusion (as tabulated by Faupel et al., Rev. Mod. Phys., 2003), and too low in all, where our mark was 25%. So these single hops' barriers and rates shouldn't be taken for those of long-range diffusion. Changes between guests in one glass were off by a mean of 0.84 eV, or 95% of their measured size, and 29 of the 45 over 0.3 eV had the right sign. No solution energy was checked.", "known_errors": "Sites differ, so in nitrides and carbides a case's mean solution energy has a standard error of about 0.24 eV (34% of its typical size), and its mean barrier one of 0.23 eV (18%). In other hosts those are 0.16 eV (26%) and 0.18 eV (16%). A missed path leaves a barrier too high, and a missed site leaves a solution energy too high and usually its barrier too low. A settling of the glass that no run exposed counts as binding, and leaves a solution energy too low. The later rounds of the search lowered the first round's top by over 0.1 eV in 161 of 791 voids. In 5% of hops the motion across the top is chiefly the host's, so the barrier of the guest's own step may differ. In 15 cases, a search twice as hard from another seed moved 90 solution energies by a mean of 0.24 eV (31% of their mean size): 22 down and 14 up by over 0.1 eV, and at worst by 2.0. It moved 88 barriers by a mean of 0.29 eV (22% of their mean size): 22 down and 24 up by over 0.1 eV, and at worst by 2.5. It moved those 15 cases' mean barriers by a mean of 0.16 eV (12% of their mean size). Going from the one k-point to the mesh moved 1309 barriers of voids and vacancies by a mean of 0.05 eV (5% of their mean size), and a 3×3×3 mesh then moved 16 voids' barriers by a mean of 0.02 eV (1% of their mean size). VASP's r²SCAN, on the same structures, differed from 23 barriers by a mean of 0.005 eV (0.5% of their mean size). The test of a top's order left 13 voids' barriers unchanged, 12 of them in metallic glasses. Three more, in trial cells of nitrides, gave no comparison, as the repeat found a lower start. No larger cell was tried.", "the_host": {"cells": "3 periodic cells with no surface, chosen from four or five for a low energy and no strong Bragg peak, though so small a cell can be partly ordered or demixed. Learned potentials quenched them from the melt (NEP89, under 1 GPa, at about 2 and 40 K/ps). The learned PET-MAD-S 1.6 annealed each briefly and kept whichever of 500 or more local disturbances, swaps of unlike atoms among them, lowered it, and r²SCAN relaxed it to about zero stress. Such a glass can still settle further, and a deposited film can be more porous, less pure or crystalline.", "atoms_in_a_cell": {"P": 20, "Ru": 80}, "in_r²SCAN_without_spin": {"density_g_cm3": 10.66, "one_cell's_rough_bulk_modulus_GPa": 290, "states_at_the_Fermi_level_per_eV_and_atom": 0.82, "mean_Bader_charges_e": {"P": -0.18, "Ru": 0.04}}}, "over_the_voids": {"solution_energy_eV": {"count": 6, "mean": {"r²SCAN": -1.12, "PBEsol": -1.09, "RPBE": -1.01}, "r²SCAN's_range": [-1.7, -0.34], "r²SCAN's_standard_error": 0.22, "methods'_agreement_beyond_0.05_eV": {"on_each_member's_sign": {"agree": 6, "disagree": 0}, "on_each_pair's_order": {"agree": 14, "disagree": 0, "too_close_to_tell": 1}}}, "barrier_eV": {"count": 6, "mean": {"r²SCAN": 1.63, "PBEsol": 1.76, "RPBE": 1.54}, "r²SCAN's_range": [1.04, 2.23], "r²SCAN's_standard_error": 0.22, "methods'_agreement_beyond_0.05_eV": {"on_each_member's_sign": {"agree": 6, "disagree": 0}, "on_each_pair's_order": {"agree": 13, "disagree": 0, "too_close_to_tell": 2}}}, "top_over_the_element_eV": {"count": 6, "mean": {"r²SCAN": 0.51, "PBEsol": 0.67, "RPBE": 0.52}, "r²SCAN's_range": [-0.66], "r²SCAN's_standard_error": 0.29, "methods'_agreement_beyond_0.05_eV": {"on_each_member's_sign": {"agree": 5, "disagree": 0, "too_close_to_tell": 1}, "on_each_pair's_order": {"agree": 14, "disagree": 0, "too_close_to_tell": 1}}}}, "voids": [{"cell": 1, "took_the_site_of_a_host_atom": "Ru", "solution_energy_eV": {"r²SCAN": -1.46, "PBEsol": -1.35, "RPBE": -1.28}, "barrier_eV": {"r²SCAN": 2.2, "PBEsol": 2.42, "RPBE": 1.99}, "top_over_the_element_eV": {"r²SCAN": 0.74, "PBEsol": 1.08, "RPBE": 0.72}, "end_over_start_eV": {"r²SCAN": 2.02, "PBEsol": 2.25, "RPBE": 1.84}, "log10_of_the_hop's_rate_per_s": {"100 °C": {"r²SCAN": -16.8, "PBEsol": -19.8, "RPBE": -14.1, "spread": 5.7}, "400 °C": {"r²SCAN": -3.3, "PBEsol": -5.0, "RPBE": -1.8, "spread": 3.2}}, "in_r²SCAN": {"start's_distance_from_the_void_Å": 1.9, "at_the_start": {"neighbours": {"P": {"count": 3, "shortest_Å": 2.59, "mean_Å": 2.7}, "Ru": {"count": 11, "shortest_Å": 2.53, "mean_Å": 2.87}}, "charge_e": 1.47, "volume_Å³": 9.0, "moment_μB": 0.0}, "host_atoms_displaced_over_1_Å_at_the_start": {"P": 1, "Ru": 2}, "rise_in_the_cell's_pressure_on_insertion_GPa": 3.3, "estimated_change_at_a_relaxed_volume_eV": {"solution_energy": -0.17, "barrier": -0.23}, "at_the_top": {"neighbours": {"P": {"count": 2, "shortest_Å": 2.59, "mean_Å": 2.73}, "Ru": {"count": 11, "shortest_Å": 2.44, "mean_Å": 2.82}}, "charge_e": 1.45, "volume_Å³": 9.4, "moment_μB": 0.0}, "moving_most_across_the_top": "P, 3.9 Å from the guest", "at_the_end": {"neighbours": {"P": {"count": 2, "shortest_Å": 2.61, "mean_Å": 2.73}, "Ru": {"count": 11, "shortest_Å": 2.46, "mean_Å": 2.81}}, "charge_e": 1.45, "volume_Å³": 9.3, "moment_μB": 0.0}, "jump_Å": 2.51, "neighbours_left_behind": 8, "other_atoms_that_moved_over_1_Å": ["Ru 2.0", "P 1.9"], "band": [[0.0, 0.0], [0.2, 0.06], [0.4, 0.27], [0.5, 0.88], [0.7, 0.99], [1.1, 1.46], [1.3, 1.8], [1.8, 2.08], [2.3, 2.14], [2.4, 2.17], [2.5, 2.03]], "other_bands'_tops_eV": ["2.72", "2.82", "2.83", "2.93", "2.88 (unfinished)", "3.01 (unfinished)", "3.58 (unfinished)"], "moved_with_spin": false, "rise_in_the_cell's_pressure_from_start_to_top_GPa": 1.85}}, {"cell": 1, "doubts": ["Some of these results are doubtful; see the notes after them."], "solution_energy_eV": {"r²SCAN": -1.45, "PBEsol": -1.37, "RPBE": -1.26}, "barrier_eV": {"r²SCAN": 1.48, "PBEsol": 1.66, "RPBE": 1.33}, "top_over_the_element_eV": {"r²SCAN": 0.03, "PBEsol": 0.29, "RPBE": 0.07}, "end_over_start_eV": {"r²SCAN": 0.83, "PBEsol": 0.93, "RPBE": 0.68}, "log10_of_the_hop's_rate_per_s": {"100 °C": {"r²SCAN": -7.1, "PBEsol": -9.6, "RPBE": -5.0, "spread": 4.6}, "400 °C": {"r²SCAN": 2.0, "PBEsol": 0.7, "RPBE": 3.2, "spread": 2.5}}, "in_r²SCAN": {"start's_distance_from_the_void_Å": 0.8, "at_the_start": {"neighbours": {"P": {"count": 2, "shortest_Å": 2.49, "mean_Å": 2.5}, "Ru": {"count": 9, "shortest_Å": 2.45, "mean_Å": 2.64}}, "charge_e": 1.41, "volume_Å³": 8.4, "moment_μB": 0.0}, "host_atoms_displaced_over_1_Å_at_the_start": {"P": 1, "Ru": 1}, "rise_in_the_cell's_pressure_on_insertion_GPa": 3.11, "estimated_change_at_a_relaxed_volume_eV": {"solution_energy": -0.15, "barrier": -0.14}, "at_the_top": {"neighbours": {"P": {"count": 2, "shortest_Å": 2.4, "mean_Å": 2.56}, "Ru": {"count": 10, "shortest_Å": 2.42, "mean_Å": 2.67}}, "charge_e": 1.4, "volume_Å³": 8.4, "moment_μB": 0.0}, "moving_most_across_the_top": "P, 4.2 Å from the guest", "at_the_end": {"neighbours": {"P": {"count": 1, "shortest_Å": 2.37, "mean_Å": 2.37}, "Ru": {"count": 12, "shortest_Å": 2.47, "mean_Å": 2.87}}, "charge_e": 1.44, "volume_Å³": 9.2, "moment_μB": 0.0}, "jump_Å": 2.14, "neighbours_left_behind": 4, "other_atoms_that_moved_over_1_Å": ["Ru 2.5", "P 2.4"], "band": [[0.0, 0.0], [0.1, 0.17], [0.2, 1.35], [0.3, 1.52], [0.5, 1.09], [1.3, 1.1], [2.1, 0.84]], "other_bands'_tops_eV": ["1.96", "1.97", "2.24", "2.23 (unfinished)", "2.38 (unfinished)"], "moved_with_spin": false, "rise_in_the_cell's_pressure_from_start_to_top_GPa": 1.25}, "notes_on_the_results": {"doubts": ["The motion across the top is chiefly that of other atoms, so the barrier of the hopping atom's own step may differ."]}}, {"cell": 2, "barrier_eV": {"PBEsol": 2.11, "RPBE": 1.79}, "end_over_start_eV": {"PBEsol": 1.63, "RPBE": 1.31}, "log10_of_the_hop's_rate_per_s": {"100 °C": {"r²SCAN": -11.0, "PBEsol": -15.6, "RPBE": -11.3, "spread": 4.6}, "400 °C": {"r²SCAN": -0.1, "PBEsol": -2.6, "RPBE": -0.3, "spread": 2.5}}, "in_r²SCAN": {"start's_distance_from_the_void_Å": 1.2, "at_the_start": {"neighbours": {"P": {"count": 4, "shortest_Å": 2.46, "mean_Å": 2.68}, "Ru": {"count": 10, "shortest_Å": 2.48, "mean_Å": 2.79}}, "charge_e": 1.47, "volume_Å³": 8.6, "moment_μB": 0.0}, "host_atoms_displaced_over_1_Å_at_the_start": {"P": 1, "Ru": 2}, "rise_in_the_cell's_pressure_on_insertion_GPa": 2.32, "estimated_change_at_a_relaxed_volume_eV": {"solution_energy": -0.08, "barrier": -0.19}, "at_the_top": {"neighbours": {"P": {"count": 1, "shortest_Å": 2.51, "mean_Å": 2.51}, "Ru": {"count": 10, "shortest_Å": 2.34, "mean_Å": 2.73}}, "charge_e": 1.42, "volume_Å³": 8.8, "moment_μB": 0.0}, "moving_most_across_the_top": "the guest", "at_the_end": {"neighbours": {"P": {"count": 2, "shortest_Å": 2.71, "mean_Å": 2.72}, "Ru": {"count": 11, "shortest_Å": 2.5, "mean_Å": 2.78}}, "charge_e": 1.49, "volume_Å³": 9.0, "moment_μB": 0.0}, "jump_Å": 3.5, "neighbours_left_behind": 9, "other_atoms_that_moved_over_1_Å": ["Ru 2.9", "Ru 1.7"], "band": [[0.0, 0.0], [0.4, 0.37], [1.0, 1.05], [1.5, 1.48], [2.1, 1.75], [2.4, 1.82], [2.8, 1.88], [3.1, 1.66], [3.3, 1.22], [3.5, 1.16], [3.5, 1.26]], "band's_warnings": ["neb_end_point"], "other_bands'_tops_eV": ["2.23 (unfinished)", "2.48 (unfinished)", "3.47 (unfinished)"], "moved_with_spin": false, "rise_in_the_cell's_pressure_from_start_to_top_GPa": 2.0}}, {"cell": 2, "solution_energy_eV": {"r²SCAN": -0.34, "PBEsol": -0.12, "RPBE": -0.25}, "barrier_eV": {"r²SCAN": 1.07, "PBEsol": 1.0, "RPBE": 0.97}, "top_over_the_element_eV": {"r²SCAN": 0.72, "PBEsol": 0.88, "RPBE": 0.72}, "end_over_start_eV": {"r²SCAN": -0.37, "PBEsol": -0.5, "RPBE": -0.41}, "log10_of_the_hop's_rate_per_s": {"100 °C": {"r²SCAN": -1.5, "PBEsol": -0.6, "RPBE": -0.2, "spread": 1.3}, "400 °C": {"r²SCAN": 5.2, "PBEsol": 5.6, "RPBE": 5.9, "spread": 0.7}}, "in_r²SCAN": {"start's_distance_from_the_void_Å": 1.1, "at_the_start": {"neighbours": {"P": {"count": 4, "shortest_Å": 2.64, "mean_Å": 2.73}, "Ru": {"count": 10, "shortest_Å": 2.45, "mean_Å": 2.9}}, "charge_e": 1.48, "volume_Å³": 9.3, "moment_μB": 0.0}, "host_atoms_displaced_over_1_Å_at_the_start": {"Ru": 2}, "rise_in_the_cell's_pressure_on_insertion_GPa": 4.14, "estimated_change_at_a_relaxed_volume_eV": {"solution_energy": -0.25, "barrier": -0.01}, "at_the_top": {"neighbours": {"P": {"count": 3, "shortest_Å": 2.43, "mean_Å": 2.68}, "Ru": {"count": 9, "shortest_Å": 2.29, "mean_Å": 2.74}}, "charge_e": 1.38, "volume_Å³": 8.7, "moment_μB": 0.0}, "moving_most_across_the_top": "the guest", "at_the_end": {"neighbours": {"P": {"count": 3, "shortest_Å": 2.67, "mean_Å": 2.78}, "Ru": {"count": 12, "shortest_Å": 2.64, "mean_Å": 2.94}}, "charge_e": 1.5, "volume_Å³": 9.8, "moment_μB": 0.0}, "jump_Å": 3.31, "neighbours_left_behind": 8, "other_atoms_that_moved_over_1_Å": ["Ru 2.8", "Ru 1.4", "Ru 1.2", "Ru 1.2", "P 1.1", "Ru 1.0"], "band": [[0.0, 0.0], [0.3, 0.09], [0.5, 0.66], [0.7, 1.05], [1.1, 0.97], [1.4, 0.75], [1.5, 0.66], [1.8, 0.64], [2.3, 0.85], [2.8, 0.12], [3.3, -0.25]], "other_bands'_tops_eV": ["1.43 (unfinished)", "1.64 (unfinished)", "1.70 (unfinished)", "2.41 (unfinished)"], "moved_with_spin": false, "rise_in_the_cell's_pressure_from_start_to_top_GPa": 0.06}}, {"cell": 3, "took_the_site_of_a_host_atom": "Ru", "solution_energy_eV": {"r²SCAN": -1.21, "PBEsol": -1.26, "RPBE": -1.13}, "barrier_eV": {"r²SCAN": 2.23, "PBEsol": 2.39, "RPBE": 2.2}, "top_over_the_element_eV": {"r²SCAN": 1.02, "PBEsol": 1.13, "RPBE": 1.06}, "end_over_start_eV": {"r²SCAN": 1.96, "PBEsol": 2.23, "RPBE": 1.92}, "log10_of_the_hop's_rate_per_s": {"100 °C": {"r²SCAN": -17.2, "PBEsol": -19.4, "RPBE": -16.8, "spread": 2.6}, "400 °C": {"r²SCAN": -3.6, "PBEsol": -4.8, "RPBE": -3.3, "spread": 1.5}}, "in_r²SCAN": {"start's_distance_from_the_void_Å": 1.8, "at_the_start": {"neighbours": {"P": {"count": 2, "shortest_Å": 2.43, "mean_Å": 2.54}, "Ru": {"count": 10, "shortest_Å": 2.52, "mean_Å": 2.8}}, "charge_e": 1.47, "volume_Å³": 9.2, "moment_μB": 0.0}, "host_atoms_displaced_over_1_Å_at_the_start": {"P": 1, "Ru": 3}, "rise_in_the_cell's_pressure_on_insertion_GPa": 2.59, "estimated_change_at_a_relaxed_volume_eV": {"solution_energy": -0.1, "barrier": -0.16}, "at_the_top": {"neighbours": {"P": {"count": 2, "shortest_Å": 2.55, "mean_Å": 2.57}, "Ru": {"count": 10, "shortest_Å": 2.37, "mean_Å": 2.7}}, "charge_e": 1.37, "volume_Å³": 8.2, "moment_μB": 0.0, "atoms_near": "Ru 0.54 -1.35 1.88; Ru -2.28 -0.74 -0.28; Ru -0.28 -1.34 -2.04; Ru 2.25 0.95 -0.27; P -1.78 1.65 -0.79; Ru -1.53 0.93 1.83; P 1.23 1.28 1.90; Ru 0.56 1.28 -2.28; Ru 2.06 -1.75 -0.25; Ru 0.00 2.70 0.43; Ru -0.27 -3.14 -0.25; Ru -1.90 0.54 -2.86"}, "moving_most_across_the_top": "Ru, 2.7 Å from the guest", "at_the_end": {"neighbours": {"P": {"count": 2, "shortest_Å": 2.54, "mean_Å": 2.55}, "Ru": {"count": 9, "shortest_Å": 2.32, "mean_Å": 2.67}}, "charge_e": 1.38, "volume_Å³": 8.6, "moment_μB": 0.0}, "jump_Å": 3.52, "neighbours_left_behind": 7, "other_atoms_that_moved_over_1_Å": ["Ru 2.3", "Ru 1.0"], "band": [[0.0, 0.0], [0.5, 0.42], [1.5, 1.37], [1.9, 1.56], [2.5, 1.86], [3.2, 2.17], [3.5, 1.92]], "other_bands'_tops_eV": ["2.29", "2.52 (unfinished)", "2.77 (unfinished)", "2.84 (unfinished)"], "moved_with_spin": false, "rise_in_the_cell's_pressure_from_start_to_top_GPa": 1.62}}, {"cell": 3, "took_the_site_of_a_host_atom": "Ru", "solution_energy_eV": {"r²SCAN": -1.7, "PBEsol": -1.63, "RPBE": -1.53}, "barrier_eV": {"r²SCAN": 1.04, "PBEsol": 0.96, "RPBE": 0.93}, "top_over_the_element_eV": {"r²SCAN": -0.66, "PBEsol": -0.66, "RPBE": -0.6}, "end_over_start_eV": {"r²SCAN": 0.19, "PBEsol": 0.08, "RPBE": 0.2}, "log10_of_the_hop's_rate_per_s": {"100 °C": {"r²SCAN": -1.1, "PBEsol": -0.1, "RPBE": 0.3, "spread": 1.4}, "400 °C": {"r²SCAN": 5.4, "PBEsol": 5.9, "RPBE": 6.2, "spread": 0.8}}, "in_r²SCAN": {"start's_distance_from_the_void_Å": 1.5, "at_the_start": {"neighbours": {"P": {"count": 3, "shortest_Å": 2.59, "mean_Å": 2.84}, "Ru": {"count": 11, "shortest_Å": 2.46, "mean_Å": 2.82}}, "charge_e": 1.45, "volume_Å³": 9.0, "moment_μB": 0.0, "atoms_near": "Ru -0.91 -0.14 -2.28; Ru 0.34 0.58 2.43; Ru -0.13 2.44 0.69; Ru 0.98 -2.21 -0.89; P 2.57 0.22 -0.22; Ru -2.12 0.89 1.49; Ru -1.85 -2.08 0.01; Ru 2.08 -1.38 1.31; P -2.78 -0.09 -0.59; Ru 1.62 2.13 -1.19; P -0.38 2.19 -2.14; Ru 1.88 -0.39 -2.56; Ru -1.29 -1.60 2.46; Ru -2.32 2.03 -1.03"}, "host_atoms_displaced_over_1_Å_at_the_start": {"Ru": 1}, "rise_in_the_cell's_pressure_on_insertion_GPa": 3.03, "estimated_change_at_a_relaxed_volume_eV": {"solution_energy": -0.13, "barrier": -0.01}, "at_the_top": {"neighbours": {"P": {"count": 2, "shortest_Å": 2.71, "mean_Å": 2.72}, "Ru": {"count": 11, "shortest_Å": 2.55, "mean_Å": 2.88}}, "charge_e": 1.49, "volume_Å³": 9.7, "moment_μB": 0.0, "atoms_near": "Ru 0.78 -1.80 1.63; Ru 0.34 2.47 -0.67; Ru -0.41 -2.58 -0.48; P 2.61 -0.55 0.49; P -1.55 1.61 -1.57; Ru -1.57 1.97 1.07; Ru 0.29 -1.01 -2.53; Ru -2.21 -0.62 -1.63; Ru -0.98 0.03 2.68; Ru 2.30 1.55 1.01; Ru 2.40 0.71 -1.72; Ru 2.28 -2.28 -0.75; Ru 0.40 2.23 2.61"}, "moving_most_across_the_top": "P, 2.7 Å from the guest", "at_the_end": {"neighbours": {"P": {"count": 1, "shortest_Å": 2.76, "mean_Å": 2.76}, "Ru": {"count": 12, "shortest_Å": 2.49, "mean_Å": 2.8}}, "charge_e": 1.47, "volume_Å³": 9.1, "moment_μB": 0.0}, "jump_Å": 2.31, "neighbours_left_behind": 7, "other_atoms_that_moved_over_1_Å": ["P 2.5", "Ru 1.9", "P 1.4"], "band": [[0.0, 0.0], [0.1, 0.37], [1.0, 0.58], [1.5, 0.95], [1.6, 0.6], [1.8, 0.76], [2.0, 0.79], [2.3, 0.42], [2.3, 0.31], [2.3, 0.3], [2.3, 0.03]], "other_bands'_tops_eV": ["0.95", "1.27", "1.44", "1.44", "1.44", "1.47", "1.87 (unfinished)", "3.44 (unfinished)"], "moved_with_spin": false, "rise_in_the_cell's_pressure_from_start_to_top_GPa": 0.08}}], "run_times": ["a search for paths on the learned potential PET-MAD-S 1.6 (101 atoms): 2,727 s on 16 vCPUs (Intel Xeon).", "r²SCAN relaxations and elastic bands in our DFT code, for a guest in a void, 17 runs (101 atoms): 24 to 170 s each on one H100.", "searches for saddles and their ends with a learned potential, and not DFT, 6 runs (101 atoms): 75 to 234 s each on one shared H100.", "a search for paths on the learned potential PET-MAD-S 1.6, 2 runs (101 atoms): 3,457 to 3,529 s each on 4 vCPUs (AMD EPYC).", "searches for lower electronic states, and single points in r²SCAN, PBEsol and RPBE, in our DFT code, 7 runs (100 to 101 atoms): 36 to 98 s each on one H100.", "r²SCAN relaxation of an element's crystal in our DFT code (2 atoms): 12 s on 8 vCPUs (AMD EPYC).", "PBEsol relaxation of an element's crystal in our DFT code (2 atoms): 8 s on 8 vCPUs (AMD EPYC).", "RPBE relaxation of an element's crystal in our DFT code (2 atoms): 8 s on 8 vCPUs (AMD EPYC).", "searches for lower electronic states, and single points in r²SCAN, PBEsol and RPBE, in our DFT code, 2 runs (100 atoms): 35 to 36 s each on one H200."]}